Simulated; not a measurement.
{"series": "Single H atoms in oxygen vacancies in amorphous InGaZnO₄ (cooled at 3 K/ps)", "what_changes": "the site, named by the metals about the O that was taken out", "about": "These values are gathered from the members' own records, and the series may have further members that aren't given here. A pair of members is compared in the methods that have both. The methods disagree on it if two put it in opposite orders, each by more than any stated margin, and it's otherwise too close to tell if one is within that margin. Signs are counted likewise. A percentage is null where the mean size is within the margin. Agreement between methods doesn't show that they're right.", "quantities": [{"quantity": "the level (+1/−1) from the conduction edge, in eV", "methods_and_checks": ["Plane-wave PAW DFT, in periodic amorphous cells of about 72 metal atoms that a learned potential quenched and r²SCAN relaxed. r²SCAN found the structures, and the hybrids are single points there. DD-PBE0 has 1/ε∞ of exact exchange, and HISS is a double range-separated hybrid. \"HSE06, relaxed\" is no single point, but has each structure converged again in HSE06. At each charge DFT relaxed starting structures about the site, and for a full shell that stayed there a learned potential proposed more. The lowest form at the site was taken, which needn't be the lowest in the cell. Where hops were searched, it then settled, step by step, into any lower minimum that it reaches with its electrons kept, either over less than 0.2 eV or, if that minimum is no hop away, by a way no higher than its lowest hop. Values are for the settled form unless they say otherwise. Only forms with the H on metal were searched, and a hydroxyl beside trapped electrons may lie lower. Further electrons count as the defect's if a metal within 4.2 Å of the H has a good share of them, so their trap may be a new bond beside it. Some starts at −1 moved metals or an O by 1 to 3 Å to make room for one, and how fast such a form arises is unknown. The learned potential followed up only the first round of those starts, and only where that gave a new or lower form. A formation energy has the Fermi level at the conduction edge, counts O from ½O₂ and H from ½H₂ at rest, and has Kumagai and Oba's correction for a charge's images. A level (q/q′) is the Fermi level at which those charges tie. Levels are counted from the same method's conduction edge in the perfect cell, with its atoms at rest, so a negative one is in the gap and a positive one in the band. A site that has no such form, as one that traps nothing, has no value. From each method's conduction edge, 29 levels lay on average 0.57 eV higher in r²SCAN than in the RPA with G₀W₀'s edge, and 0.40 higher in HSE06 (19 and 14% of G₀W₀'s gap). DD-PBE0's and HISS's differed from the RPA's by 2 and 5% of it (root mean squares), though their gaps are 17% wider. In a larger sample r²SCAN's offset from the RPA was about 60% greater in Ga₂O₃ than in In-rich films, and HSE06's 35% (from seven and eight levels), so both probably understate a fall in levels with Ga. Shallow forms may ionise in a larger cell, and are commonest in films with little Ga. We found no measured thermodynamic level or formation energy of this defect in an amorphous film, so those and their trends with composition are unchecked. In crystalline ZnO, r²SCAN makes H on an O site a shallow donor, as is observed. Five of hydrogen's harmonic wavenumbers in crystalline ZnO and In₂O₃ were 5.3% from measured ones in r²SCAN (root mean square, with the stretches' anharmonicity taken out), which just misses our bar of 5%. This defect's two were 8% low and 5% high. HSE06's gap of amorphous InGaZnO₄ is 21% under measured ones, and DD-PBE0's and HISS's are 8 to 9% over."], "members": [{"member": "cell 1, site 100 (Ga3)", "r²SCAN": 0.89, "HSE06": 0.69, "HISS": 0.23, "HSE06, relaxed": 0.66}, {"member": "cell 1, site 120 (InGaZn2)", "r²SCAN": 0.73, "HSE06": 0.67, "DD-PBE0": 0.3, "HISS": 0.48, "HSE06, relaxed": 0.64}, {"member": "cell 1, site 140 (GaZn2)", "r²SCAN": 1.14, "HSE06": 1.01, "DD-PBE0": 0.63, "HISS": 0.73, "HSE06, relaxed": 0.97}, {"member": "cell 2, site 154 (InGa2)", "note": "Its trapped form is shallow in r²SCAN.", "r²SCAN": 0.93, "HSE06": 0.72, "DD-PBE0": 0.35, "HISS": 0.54, "HSE06, relaxed": 0.68}, {"member": "cell 2, site 90 (Ga2Zn)", "note": "Its defect led to a lower form of the cell.", "r²SCAN": 0.68, "DD-PBE0": 0.06, "HISS": 0.18}, {"member": "cell 2, site 92 (In2Zn)", "r²SCAN": 0.87, "HSE06": 0.62, "DD-PBE0": 0.22, "HISS": 0.24, "HSE06, relaxed": 0.58}, {"member": "cell 3, site 111 (InGaZn2)", "note": "Its trapped form is shallow in r²SCAN.", "r²SCAN": 1.04, "HSE06": 0.87, "DD-PBE0": 0.5, "HISS": 0.64, "HSE06, relaxed": 0.84}, {"member": "cell 3, site 72 (InGaZn2)", "note": "Its trapped form is shallow in r²SCAN.", "r²SCAN": 0.87, "DD-PBE0": 0.26, "HISS": 0.31, "HSE06, relaxed": 0.63}, {"member": "cell 3, site 85 (Ga2Zn2)", "note": "Its trapped form is shallow in r²SCAN.", "r²SCAN": 1.29, "DD-PBE0": 0.78, "HISS": 0.94, "HSE06, relaxed": 1.1}, {"member": "cell 4, site 108 (GaZn3)", "r²SCAN": 1.04, "HSE06": 0.84, "HISS": 0.53, "HSE06, relaxed": 0.81}, {"member": "cell 4, site 151 (Ga2Zn)", "r²SCAN": 1.47, "HSE06": 1.29, "DD-PBE0": 0.91, "HISS": 0.96, "HSE06, relaxed": 1.26}, {"member": "cell 4, site 88 (In2Ga)", "r²SCAN": 0.89, "HSE06": 0.68, "DD-PBE0": 0.3, "HISS": 0.35, "HSE06, relaxed": 0.66}, {"member": "cell 5, site 112 (In2GaZn)", "r²SCAN": 0.7, "HSE06": 0.43, "DD-PBE0": 0.02, "HISS": 0.0, "HSE06, relaxed": 0.39}, {"member": "cell 5, site 127 (In2Zn)", "note": "Its trapped form is shallow in r²SCAN.", "r²SCAN": 0.8, "HSE06": 0.6, "DD-PBE0": 0.22, "HISS": 0.32, "HSE06, relaxed": 0.55}, {"member": "cell 5, site 91 (InGaZn)", "r²SCAN": 0.76, "HSE06": 0.56, "DD-PBE0": 0.18, "HISS": 0.3}, {"member": "cell 6, site 148 (InGaZn)", "r²SCAN": 0.62, "HSE06": 0.38, "DD-PBE0": 0.0, "HISS": 0.12, "HSE06, relaxed": 0.35}, {"member": "cell 6, site 88 (In2Zn2)", "note": "Its trapped form is shallow in r²SCAN.", "r²SCAN": 0.78, "HSE06": 0.52, "DD-PBE0": 0.12, "HISS": 0.16, "HSE06, relaxed": 0.5}, {"member": "cell 6, site 91 (InGaZn)", "r²SCAN": 0.99, "HSE06": 0.8, "HISS": 0.51, "HSE06, relaxed": 0.77}, {"member": "cell 7, site 105 (In2Ga)", "r²SCAN": 0.69, "HSE06": 0.5, "DD-PBE0": 0.12, "HISS": 0.27, "HSE06, relaxed": 0.47}, {"member": "cell 7, site 114 (In3Zn)", "r²SCAN": 1.27, "HSE06": 1.14, "DD-PBE0": 0.76, "HISS": 0.9, "HSE06, relaxed": 1.1}, {"member": "cell 7, site 75 (In3)", "r²SCAN": 0.5, "HSE06": 0.27, "DD-PBE0": -0.12, "HISS": -0.01, "HSE06, relaxed": 0.23}, {"member": "cell 8, site 156 (In3Zn)", "note": "Its trapped form is shallow in r²SCAN.", "r²SCAN": 0.97, "HSE06": 0.83, "DD-PBE0": 0.46, "HISS": 0.64, "HSE06, relaxed": 0.8}, {"member": "cell 8, site 166 (In3)", "r²SCAN": 0.55, "HSE06": 0.27, "DD-PBE0": -0.14, "HISS": -0.14, "HSE06, relaxed": 0.24}, {"member": "cell 8, site 93 (In2GaZn)", "note": "Its trapped form is shallow in r²SCAN.", "r²SCAN": 0.69, "HSE06": 0.5, "DD-PBE0": 0.12, "HISS": 0.19, "HSE06, relaxed": 0.47}]}, {"quantity": "the level (+1/−1) from the conduction edge once each charge has made the most downhill of its lowest few hops, if any, in eV", "methods_and_checks": ["Plane-wave PAW DFT, in periodic amorphous cells of about 72 metal atoms that a learned potential quenched and r²SCAN relaxed. r²SCAN found the structures, and the hybrids are single points there. DD-PBE0 has 1/ε∞ of exact exchange, and HISS is a double range-separated hybrid. \"HSE06, relaxed\" is no single point, but has each structure converged again in HSE06. At each charge DFT relaxed starting structures about the site, and for a full shell that stayed there a learned potential proposed more. The lowest form at the site was taken, which needn't be the lowest in the cell. Where hops were searched, it then settled, step by step, into any lower minimum that it reaches with its electrons kept, either over less than 0.2 eV or, if that minimum is no hop away, by a way no higher than its lowest hop. Values are for the settled form unless they say otherwise. Only forms with the H on metal were searched, and a hydroxyl beside trapped electrons may lie lower. Further electrons count as the defect's if a metal within 4.2 Å of the H has a good share of them, so their trap may be a new bond beside it. Some starts at −1 moved metals or an O by 1 to 3 Å to make room for one, and how fast such a form arises is unknown. The learned potential followed up only the first round of those starts, and only where that gave a new or lower form. A formation energy has the Fermi level at the conduction edge, counts O from ½O₂ and H from ½H₂ at rest, and has Kumagai and Oba's correction for a charge's images. A level (q/q′) is the Fermi level at which those charges tie. Levels are counted from the same method's conduction edge in the perfect cell, with its atoms at rest, so a negative one is in the gap and a positive one in the band. A site that has no such form, as one that traps nothing, has no value. From each method's conduction edge, 29 levels lay on average 0.57 eV higher in r²SCAN than in the RPA with G₀W₀'s edge, and 0.40 higher in HSE06 (19 and 14% of G₀W₀'s gap). DD-PBE0's and HISS's differed from the RPA's by 2 and 5% of it (root mean squares), though their gaps are 17% wider. In a larger sample r²SCAN's offset from the RPA was about 60% greater in Ga₂O₃ than in In-rich films, and HSE06's 35% (from seven and eight levels), so both probably understate a fall in levels with Ga. Shallow forms may ionise in a larger cell, and are commonest in films with little Ga. We found no measured thermodynamic level or formation energy of this defect in an amorphous film, so those and their trends with composition are unchecked. In crystalline ZnO, r²SCAN makes H on an O site a shallow donor, as is observed. Five of hydrogen's harmonic wavenumbers in crystalline ZnO and In₂O₃ were 5.3% from measured ones in r²SCAN (root mean square, with the stretches' anharmonicity taken out), which just misses our bar of 5%. This defect's two were 8% low and 5% high. HSE06's gap of amorphous InGaZnO₄ is 21% under measured ones, and DD-PBE0's and HISS's are 8 to 9% over."], "members": [{"member": "cell 1, site 100 (Ga3)", "r²SCAN": 0.89, "HSE06": 0.69, "HISS": 0.23, "HSE06, relaxed": 0.66}, {"member": "cell 1, site 120 (InGaZn2)", "r²SCAN": 0.73, "HSE06": 0.67, "DD-PBE0": 0.3, "HISS": 0.48, "HSE06, relaxed": 0.64}, {"member": "cell 1, site 140 (GaZn2)", "r²SCAN": 1.14, "HSE06": 1.01, "DD-PBE0": 0.63, "HISS": 0.73, "HSE06, relaxed": 0.97}, {"member": "cell 2, site 154 (InGa2)", "note": "Its trapped form is shallow in r²SCAN.", "r²SCAN": 1.02, "HSE06": 0.85, "DD-PBE0": 0.47, "HISS": 0.56, "HSE06, relaxed": 0.81}, {"member": "cell 2, site 90 (Ga2Zn)", "note": "Its defect led to a lower form of the cell.", "r²SCAN": 0.74, "HSE06": 0.58, "DD-PBE0": 0.19, "HISS": 0.29, "HSE06, relaxed": 0.55}, {"member": "cell 2, site 92 (In2Zn)", "r²SCAN": 1.1, "HSE06": 0.9, "DD-PBE0": 0.49, "HISS": 0.5, "HSE06, relaxed": 0.86}, {"member": "cell 3, site 111 (InGaZn2)", "note": "Its trapped form is shallow in r²SCAN.", "HSE06": 1.03, "DD-PBE0": 0.66, "HISS": 0.82, "HSE06, relaxed": 1.01}, {"member": "cell 3, site 72 (InGaZn2)", "note": "Its trapped form is shallow in r²SCAN.", "r²SCAN": 0.87, "DD-PBE0": 0.26, "HISS": 0.31, "HSE06, relaxed": 0.63}, {"member": "cell 3, site 85 (Ga2Zn2)", "note": "Its trapped form is shallow in r²SCAN.", "r²SCAN": 1.29, "DD-PBE0": 0.78, "HISS": 0.94, "HSE06, relaxed": 1.1}, {"member": "cell 4, site 108 (GaZn3)", "r²SCAN": 1.04, "HSE06": 0.84, "HISS": 0.53, "HSE06, relaxed": 0.81}, {"member": "cell 4, site 151 (Ga2Zn)", "r²SCAN": 1.47, "HSE06": 1.29, "DD-PBE0": 0.91, "HISS": 0.96, "HSE06, relaxed": 1.26}, {"member": "cell 4, site 88 (In2Ga)", "r²SCAN": 1.02, "HSE06": 0.85, "DD-PBE0": 0.44, "HISS": 0.37, "HSE06, relaxed": 0.82}, {"member": "cell 5, site 112 (In2GaZn)", "r²SCAN": 0.89, "HSE06": 0.66, "DD-PBE0": 0.26, "HISS": 0.27, "HSE06, relaxed": 0.62}, {"member": "cell 5, site 127 (In2Zn)", "note": "Its trapped form is shallow in r²SCAN.", "r²SCAN": 0.87, "HSE06": 0.71, "DD-PBE0": 0.31, "HISS": 0.29, "HSE06, relaxed": 0.66}, {"member": "cell 5, site 91 (InGaZn)", "r²SCAN": 0.76, "HSE06": 0.56, "DD-PBE0": 0.18, "HISS": 0.3}, {"member": "cell 6, site 148 (InGaZn)", "r²SCAN": 0.91, "HSE06": 0.67, "DD-PBE0": 0.27, "HSE06, relaxed": 0.64}, {"member": "cell 6, site 88 (In2Zn2)", "note": "Its trapped form is shallow in r²SCAN.", "r²SCAN": 0.89, "HSE06": 0.71, "DD-PBE0": 0.31, "HISS": 0.34, "HSE06, relaxed": 0.68}, {"member": "cell 6, site 91 (InGaZn)", "r²SCAN": 0.99, "HSE06": 0.8, "HISS": 0.51, "HSE06, relaxed": 0.77}, {"member": "cell 7, site 105 (In2Ga)", "r²SCAN": 0.69, "HSE06": 0.5, "DD-PBE0": 0.12, "HISS": 0.27, "HSE06, relaxed": 0.47}, {"member": "cell 7, site 114 (In3Zn)", "r²SCAN": 1.27, "HSE06": 1.14, "DD-PBE0": 0.76, "HISS": 0.9, "HSE06, relaxed": 1.1}, {"member": "cell 7, site 75 (In3)", "r²SCAN": 0.55, "HSE06": 0.4, "DD-PBE0": 0.01, "HISS": 0.11, "HSE06, relaxed": 0.36}, {"member": "cell 8, site 156 (In3Zn)", "note": "Its trapped form is shallow in r²SCAN.", "r²SCAN": 0.97, "HSE06": 0.83, "DD-PBE0": 0.46, "HISS": 0.64, "HSE06, relaxed": 0.8}, {"member": "cell 8, site 166 (In3)", "r²SCAN": 0.83, "HSE06": 0.63, "DD-PBE0": 0.21, "HISS": 0.18, "HSE06, relaxed": 0.59}, {"member": "cell 8, site 93 (In2GaZn)", "note": "Its trapped form is shallow in r²SCAN.", "r²SCAN": 1.03, "HSE06": 0.83, "DD-PBE0": 0.44, "HISS": 0.43, "HSE06, relaxed": 0.8}]}, {"quantity": "the formation energy at charge +1, in eV", "methods_and_checks": ["Plane-wave PAW DFT, in periodic amorphous cells of about 72 metal atoms that a learned potential quenched and r²SCAN relaxed. r²SCAN found the structures, and the hybrids are single points there. DD-PBE0 has 1/ε∞ of exact exchange, and HISS is a double range-separated hybrid. \"HSE06, relaxed\" is no single point, but has each structure converged again in HSE06. At each charge DFT relaxed starting structures about the site, and for a full shell that stayed there a learned potential proposed more. The lowest form at the site was taken, which needn't be the lowest in the cell. Where hops were searched, it then settled, step by step, into any lower minimum that it reaches with its electrons kept, either over less than 0.2 eV or, if that minimum is no hop away, by a way no higher than its lowest hop. Values are for the settled form unless they say otherwise. Only forms with the H on metal were searched, and a hydroxyl beside trapped electrons may lie lower. Further electrons count as the defect's if a metal within 4.2 Å of the H has a good share of them, so their trap may be a new bond beside it. Some starts at −1 moved metals or an O by 1 to 3 Å to make room for one, and how fast such a form arises is unknown. The learned potential followed up only the first round of those starts, and only where that gave a new or lower form. A formation energy has the Fermi level at the conduction edge, counts O from ½O₂ and H from ½H₂ at rest, and has Kumagai and Oba's correction for a charge's images. A level (q/q′) is the Fermi level at which those charges tie. Levels are counted from the same method's conduction edge in the perfect cell, with its atoms at rest, so a negative one is in the gap and a positive one in the band. A site that has no such form, as one that traps nothing, has no value. From each method's conduction edge, 29 levels lay on average 0.57 eV higher in r²SCAN than in the RPA with G₀W₀'s edge, and 0.40 higher in HSE06 (19 and 14% of G₀W₀'s gap). DD-PBE0's and HISS's differed from the RPA's by 2 and 5% of it (root mean squares), though their gaps are 17% wider. In a larger sample r²SCAN's offset from the RPA was about 60% greater in Ga₂O₃ than in In-rich films, and HSE06's 35% (from seven and eight levels), so both probably understate a fall in levels with Ga. Shallow forms may ionise in a larger cell, and are commonest in films with little Ga. We found no measured thermodynamic level or formation energy of this defect in an amorphous film, so those and their trends with composition are unchecked. In crystalline ZnO, r²SCAN makes H on an O site a shallow donor, as is observed. Five of hydrogen's harmonic wavenumbers in crystalline ZnO and In₂O₃ were 5.3% from measured ones in r²SCAN (root mean square, with the stretches' anharmonicity taken out), which just misses our bar of 5%. This defect's two were 8% low and 5% high. HSE06's gap of amorphous InGaZnO₄ is 21% under measured ones, and DD-PBE0's and HISS's are 8 to 9% over."], "members": [{"member": "cell 1, site 100 (Ga3)", "r²SCAN": 2.81, "HSE06": 2.84, "DD-PBE0": 3.26, "HISS": 3.51, "HSE06, relaxed": 2.85}, {"member": "cell 1, site 120 (InGaZn2)", "r²SCAN": 3.44, "HSE06": 3.31, "DD-PBE0": 3.71, "HISS": 3.76, "HSE06, relaxed": 3.35}, {"member": "cell 1, site 140 (GaZn2)", "r²SCAN": 2.57, "HSE06": 2.54, "DD-PBE0": 2.95, "HISS": 3.05, "HSE06, relaxed": 2.58}, {"member": "cell 2, site 154 (InGa2)", "r²SCAN": 3.74, "HSE06": 3.85, "DD-PBE0": 4.28, "HISS": 4.48, "HSE06, relaxed": 3.88}, {"member": "cell 2, site 90 (Ga2Zn)", "note": "Its defect led to a lower form of the cell.", "r²SCAN": 3.21, "HSE06": 3.31, "DD-PBE0": 3.74, "HISS": 3.97, "HSE06, relaxed": 3.33}, {"member": "cell 2, site 92 (In2Zn)", "r²SCAN": 2.72, "HSE06": 2.86, "DD-PBE0": 3.31, "HISS": 3.63, "HSE06, relaxed": 2.9}, {"member": "cell 3, site 111 (InGaZn2)", "r²SCAN": 3.38, "HSE06": 3.38, "DD-PBE0": 3.78, "HISS": 3.89, "HSE06, relaxed": 3.4}, {"member": "cell 3, site 72 (InGaZn2)", "r²SCAN": 2.94, "HSE06": 3.04, "DD-PBE0": 3.47, "HISS": 3.68, "HSE06, relaxed": 3.05}, {"member": "cell 3, site 85 (Ga2Zn2)", "r²SCAN": 2.96, "HSE06": 2.99, "DD-PBE0": 3.4, "HISS": 3.49, "HSE06, relaxed": 3.03}, {"member": "cell 4, site 108 (GaZn3)", "r²SCAN": 3.08, "HSE06": 3.12, "DD-PBE0": 3.55, "HISS": 3.81, "HSE06, relaxed": 3.14}, {"member": "cell 4, site 151 (Ga2Zn)", "r²SCAN": 1.96, "HSE06": 2.0, "DD-PBE0": 2.41, "HISS": 2.63, "HSE06, relaxed": 2.03}, {"member": "cell 4, site 88 (In2Ga)", "r²SCAN": 3.37, "HSE06": 3.44, "DD-PBE0": 3.86, "HISS": 4.12, "HSE06, relaxed": 3.46}, {"member": "cell 5, site 112 (In2GaZn)", "r²SCAN": 3.24, "HSE06": 3.41, "DD-PBE0": 3.86, "HISS": 4.15, "HSE06, relaxed": 3.44}, {"member": "cell 5, site 127 (In2Zn)", "r²SCAN": 3.05, "HSE06": 3.12, "DD-PBE0": 3.54, "HISS": 3.72, "HSE06, relaxed": 3.17}, {"member": "cell 5, site 91 (InGaZn)", "r²SCAN": 2.88, "HSE06": 2.91, "DD-PBE0": 3.31, "HISS": 3.44, "HSE06, relaxed": 2.94}, {"member": "cell 6, site 148 (InGaZn)", "r²SCAN": 3.73, "HSE06": 3.84, "DD-PBE0": 4.27, "HISS": 4.45, "HSE06, relaxed": 3.86}, {"member": "cell 6, site 88 (In2Zn2)", "r²SCAN": 3.14, "HSE06": 3.22, "DD-PBE0": 3.66, "HISS": 3.9, "HSE06, relaxed": 3.23}, {"member": "cell 6, site 91 (InGaZn)", "r²SCAN": 2.9, "HSE06": 2.95, "DD-PBE0": 3.37, "HISS": 3.53, "HSE06, relaxed": 2.98}, {"member": "cell 7, site 105 (In2Ga)", "r²SCAN": 3.27, "HSE06": 3.3, "DD-PBE0": 3.73, "HISS": 3.91, "HSE06, relaxed": 3.33}, {"member": "cell 7, site 114 (In3Zn)", "r²SCAN": 3.02, "HSE06": 3.06, "DD-PBE0": 3.49, "HISS": 3.74, "HSE06, relaxed": 3.1}, {"member": "cell 7, site 75 (In3)", "r²SCAN": 3.29, "HSE06": 3.32, "DD-PBE0": 3.75, "HISS": 3.96, "HSE06, relaxed": 3.36}, {"member": "cell 8, site 156 (In3Zn)", "r²SCAN": 2.62, "HSE06": 2.71, "DD-PBE0": 3.14, "HISS": 3.38, "HSE06, relaxed": 2.74}, {"member": "cell 8, site 166 (In3)", "r²SCAN": 2.72, "HSE06": 2.75, "DD-PBE0": 3.17, "HISS": 3.38, "HSE06, relaxed": 2.79}, {"member": "cell 8, site 93 (In2GaZn)", "r²SCAN": 3.84, "HSE06": 3.87, "DD-PBE0": 4.29, "HISS": 4.51, "HSE06, relaxed": 3.9}], "agreement": {"margin": 0.05, "all methods": {"on_each_member's_sign": {"agree": 24, "disagree": 0}, "on_each_pair's_order": {"agree": 228, "disagree": 16, "too_close_to_tell": 32}}, "HSE06 against r²SCAN": {"on_each_member's_sign": {"agree": 24, "disagree": 0}, "on_each_pair's_order": {"agree": 246, "disagree": 3, "too_close_to_tell": 27}, "mean_difference": 0.0525, "mean_absolute_difference_as_percent_of_the_mean_size": 2.1, "mean_absolute_difference_in_changes_between_members_as_percent_of_their_mean_size": 13.5}, "DD-PBE0 against r²SCAN": {"on_each_member's_sign": {"agree": 24, "disagree": 0}, "on_each_pair's_order": {"agree": 241, "disagree": 4, "too_close_to_tell": 31}, "mean_difference": 0.476, "mean_absolute_difference_as_percent_of_the_mean_size": 15.5, "mean_absolute_difference_in_changes_between_members_as_percent_of_their_mean_size": 16.4}, "HISS against r²SCAN": {"on_each_member's_sign": {"agree": 24, "disagree": 0}, "on_each_pair's_order": {"agree": 231, "disagree": 16, "too_close_to_tell": 29}, "mean_difference": 0.675, "mean_absolute_difference_as_percent_of_the_mean_size": 21.9, "mean_absolute_difference_in_changes_between_members_as_percent_of_their_mean_size": 29.6}, "HSE06, relaxed against r²SCAN": {"on_each_member's_sign": {"agree": 24, "disagree": 0}, "on_each_pair's_order": {"agree": 244, "disagree": 2, "too_close_to_tell": 30}, "mean_difference": 0.0817, "mean_absolute_difference_as_percent_of_the_mean_size": 2.9, "mean_absolute_difference_in_changes_between_members_as_percent_of_their_mean_size": 13.2}}}, {"quantity": "the formation energy at charge −1, in eV", "methods_and_checks": ["Plane-wave PAW DFT, in periodic amorphous cells of about 72 metal atoms that a learned potential quenched and r²SCAN relaxed. r²SCAN found the structures, and the hybrids are single points there. DD-PBE0 has 1/ε∞ of exact exchange, and HISS is a double range-separated hybrid. \"HSE06, relaxed\" is no single point, but has each structure converged again in HSE06. At each charge DFT relaxed starting structures about the site, and for a full shell that stayed there a learned potential proposed more. The lowest form at the site was taken, which needn't be the lowest in the cell. Where hops were searched, it then settled, step by step, into any lower minimum that it reaches with its electrons kept, either over less than 0.2 eV or, if that minimum is no hop away, by a way no higher than its lowest hop. Values are for the settled form unless they say otherwise. Only forms with the H on metal were searched, and a hydroxyl beside trapped electrons may lie lower. Further electrons count as the defect's if a metal within 4.2 Å of the H has a good share of them, so their trap may be a new bond beside it. Some starts at −1 moved metals or an O by 1 to 3 Å to make room for one, and how fast such a form arises is unknown. The learned potential followed up only the first round of those starts, and only where that gave a new or lower form. A formation energy has the Fermi level at the conduction edge, counts O from ½O₂ and H from ½H₂ at rest, and has Kumagai and Oba's correction for a charge's images. A level (q/q′) is the Fermi level at which those charges tie. Levels are counted from the same method's conduction edge in the perfect cell, with its atoms at rest, so a negative one is in the gap and a positive one in the band. A site that has no such form, as one that traps nothing, has no value. From each method's conduction edge, 29 levels lay on average 0.57 eV higher in r²SCAN than in the RPA with G₀W₀'s edge, and 0.40 higher in HSE06 (19 and 14% of G₀W₀'s gap). DD-PBE0's and HISS's differed from the RPA's by 2 and 5% of it (root mean squares), though their gaps are 17% wider. In a larger sample r²SCAN's offset from the RPA was about 60% greater in Ga₂O₃ than in In-rich films, and HSE06's 35% (from seven and eight levels), so both probably understate a fall in levels with Ga. Shallow forms may ionise in a larger cell, and are commonest in films with little Ga. We found no measured thermodynamic level or formation energy of this defect in an amorphous film, so those and their trends with composition are unchecked. In crystalline ZnO, r²SCAN makes H on an O site a shallow donor, as is observed. Five of hydrogen's harmonic wavenumbers in crystalline ZnO and In₂O₃ were 5.3% from measured ones in r²SCAN (root mean square, with the stretches' anharmonicity taken out), which just misses our bar of 5%. This defect's two were 8% low and 5% high. HSE06's gap of amorphous InGaZnO₄ is 21% under measured ones, and DD-PBE0's and HISS's are 8 to 9% over."], "members": [{"member": "cell 1, site 100 (Ga3)", "r²SCAN": 4.6, "HSE06": 4.22, "DD-PBE0": 3.82, "HISS": 3.98, "HSE06, relaxed": 4.17}, {"member": "cell 1, site 120 (InGaZn2)", "r²SCAN": 4.89, "HSE06": 4.66, "DD-PBE0": 4.3, "HISS": 4.71, "HSE06, relaxed": 4.63}, {"member": "cell 1, site 140 (GaZn2)", "r²SCAN": 4.86, "HSE06": 4.56, "DD-PBE0": 4.2, "HISS": 4.51, "HSE06, relaxed": 4.52}, {"member": "cell 2, site 154 (InGa2)", "note": "Its trapped form is shallow in r²SCAN.", "r²SCAN": 5.6, "HSE06": 5.3, "DD-PBE0": 4.99, "HISS": 5.55, "HSE06, relaxed": 5.25}, {"member": "cell 2, site 90 (Ga2Zn)", "note": "Its defect led to a lower form of the cell.", "r²SCAN": 4.56, "HSE06": 4.21, "DD-PBE0": 3.87, "HISS": 4.32, "HSE06, relaxed": 4.17}, {"member": "cell 2, site 92 (In2Zn)", "r²SCAN": 4.47, "HSE06": 4.1, "DD-PBE0": 3.74, "HISS": 4.11, "HSE06, relaxed": 4.06}, {"member": "cell 3, site 111 (InGaZn2)", "note": "Its trapped form is shallow in r²SCAN.", "r²SCAN": 5.46, "HSE06": 5.12, "DD-PBE0": 4.78, "HISS": 5.18, "HSE06, relaxed": 5.08}, {"member": "cell 3, site 72 (InGaZn2)", "note": "Its trapped form is shallow in r²SCAN.", "r²SCAN": 4.68, "HSE06": 4.33, "DD-PBE0": 3.98, "HISS": 4.31, "HSE06, relaxed": 4.3}, {"member": "cell 3, site 85 (Ga2Zn2)", "note": "Its trapped form is shallow in r²SCAN.", "r²SCAN": 5.54, "HSE06": 5.3, "DD-PBE0": 4.95, "HISS": 5.36, "HSE06, relaxed": 5.23}, {"member": "cell 4, site 108 (GaZn3)", "r²SCAN": 5.17, "HSE06": 4.8, "DD-PBE0": 4.45, "HISS": 4.87, "HSE06, relaxed": 4.77}, {"member": "cell 4, site 151 (Ga2Zn)", "r²SCAN": 4.9, "HSE06": 4.58, "DD-PBE0": 4.22, "HISS": 4.55, "HSE06, relaxed": 4.55}, {"member": "cell 4, site 88 (In2Ga)", "r²SCAN": 5.15, "HSE06": 4.81, "DD-PBE0": 4.46, "HISS": 4.82, "HSE06, relaxed": 4.77}, {"member": "cell 5, site 112 (In2GaZn)", "r²SCAN": 4.63, "HSE06": 4.26, "DD-PBE0": 3.9, "HISS": 4.15, "HSE06, relaxed": 4.23}, {"member": "cell 5, site 127 (In2Zn)", "note": "Its trapped form is shallow in r²SCAN.", "r²SCAN": 4.65, "HSE06": 4.32, "DD-PBE0": 3.97, "HISS": 4.36, "HSE06, relaxed": 4.27}, {"member": "cell 5, site 91 (InGaZn)", "r²SCAN": 4.4, "HSE06": 4.03, "DD-PBE0": 3.67, "HISS": 4.04}, {"member": "cell 6, site 148 (InGaZn)", "r²SCAN": 4.97, "HSE06": 4.61, "DD-PBE0": 4.26, "HISS": 4.69, "HSE06, relaxed": 4.57}, {"member": "cell 6, site 88 (In2Zn2)", "note": "Its trapped form is shallow in r²SCAN.", "r²SCAN": 4.7, "HSE06": 4.26, "DD-PBE0": 3.91, "HISS": 4.22, "HSE06, relaxed": 4.23}, {"member": "cell 6, site 91 (InGaZn)", "r²SCAN": 4.88, "HSE06": 4.56, "DD-PBE0": 4.2, "HISS": 4.55, "HSE06, relaxed": 4.51}, {"member": "cell 7, site 105 (In2Ga)", "r²SCAN": 4.65, "HSE06": 4.31, "DD-PBE0": 3.97, "HISS": 4.46, "HSE06, relaxed": 4.27}, {"member": "cell 7, site 114 (In3Zn)", "r²SCAN": 5.56, "HSE06": 5.33, "DD-PBE0": 5.01, "HISS": 5.54, "HSE06, relaxed": 5.29}, {"member": "cell 7, site 75 (In3)", "r²SCAN": 4.29, "HSE06": 3.87, "DD-PBE0": 3.51, "HISS": 3.95, "HSE06, relaxed": 3.82}, {"member": "cell 8, site 156 (In3Zn)", "note": "Its trapped form is shallow in r²SCAN.", "r²SCAN": 4.56, "HSE06": 4.36, "DD-PBE0": 4.07, "HISS": 4.66, "HSE06, relaxed": 4.34}, {"member": "cell 8, site 166 (In3)", "r²SCAN": 3.82, "HSE06": 3.29, "DD-PBE0": 2.9, "HISS": 3.1, "HSE06, relaxed": 3.27}, {"member": "cell 8, site 93 (In2GaZn)", "note": "Its trapped form is shallow in r²SCAN.", "r²SCAN": 5.23, "HSE06": 4.87, "DD-PBE0": 4.52, "HISS": 4.89, "HSE06, relaxed": 4.84}], "agreement": {"margin": 0.05, "all methods": {"on_each_member's_sign": {"agree": 24, "disagree": 0}, "on_each_pair's_order": {"agree": 225, "disagree": 13, "too_close_to_tell": 38}}, "HSE06 against r²SCAN": {"on_each_member's_sign": {"agree": 24, "disagree": 0}, "on_each_pair's_order": {"agree": 238, "disagree": 2, "too_close_to_tell": 36}, "mean_difference": -0.34, "mean_absolute_difference_as_percent_of_the_mean_size": 7.0, "mean_absolute_difference_in_changes_between_members_as_percent_of_their_mean_size": 15.6}, "DD-PBE0 against r²SCAN": {"on_each_member's_sign": {"agree": 24, "disagree": 0}, "on_each_pair's_order": {"agree": 241, "disagree": 5, "too_close_to_tell": 30}, "mean_difference": -0.69, "mean_absolute_difference_as_percent_of_the_mean_size": 14.3, "mean_absolute_difference_in_changes_between_members_as_percent_of_their_mean_size": 18.9}, "HISS against r²SCAN": {"on_each_member's_sign": {"agree": 24, "disagree": 0}, "on_each_pair's_order": {"agree": 231, "disagree": 12, "too_close_to_tell": 33}, "mean_difference": -0.306, "mean_absolute_difference_as_percent_of_the_mean_size": 6.5, "mean_absolute_difference_in_changes_between_members_as_percent_of_their_mean_size": 38.4}, "HSE06, relaxed against r²SCAN": {"on_each_member's_sign": {"agree": 23, "disagree": 0}, "on_each_pair's_order": {"agree": 219, "disagree": 5, "too_close_to_tell": 29}, "mean_difference": -0.377, "mean_absolute_difference_as_percent_of_the_mean_size": 7.8, "mean_absolute_difference_in_changes_between_members_as_percent_of_their_mean_size": 15.5}}}, {"quantity": "the energy of filling the same site's vacancy from H₂, from charge 0 to +1, for each H and with electrons at the conduction edge, in eV", "methods_and_checks": ["Plane-wave PAW DFT, in periodic amorphous cells of about 72 metal atoms that a learned potential quenched and r²SCAN relaxed. r²SCAN found the structures, and the hybrids are single points there. DD-PBE0 has 1/ε∞ of exact exchange, and HISS is a double range-separated hybrid. \"HSE06, relaxed\" is no single point, but has each structure converged again in HSE06. At each charge DFT relaxed starting structures about the site, and for a full shell that stayed there a learned potential proposed more. The lowest form at the site was taken, which needn't be the lowest in the cell. Where hops were searched, it then settled, step by step, into any lower minimum that it reaches with its electrons kept, either over less than 0.2 eV or, if that minimum is no hop away, by a way no higher than its lowest hop. Values are for the settled form unless they say otherwise. Only forms with the H on metal were searched, and a hydroxyl beside trapped electrons may lie lower. Further electrons count as the defect's if a metal within 4.2 Å of the H has a good share of them, so their trap may be a new bond beside it. Some starts at −1 moved metals or an O by 1 to 3 Å to make room for one, and how fast such a form arises is unknown. The learned potential followed up only the first round of those starts, and only where that gave a new or lower form. A formation energy has the Fermi level at the conduction edge, counts O from ½O₂ and H from ½H₂ at rest, and has Kumagai and Oba's correction for a charge's images. A level (q/q′) is the Fermi level at which those charges tie. Levels are counted from the same method's conduction edge in the perfect cell, with its atoms at rest, so a negative one is in the gap and a positive one in the band. A site that has no such form, as one that traps nothing, has no value. From each method's conduction edge, 29 levels lay on average 0.57 eV higher in r²SCAN than in the RPA with G₀W₀'s edge, and 0.40 higher in HSE06 (19 and 14% of G₀W₀'s gap). DD-PBE0's and HISS's differed from the RPA's by 2 and 5% of it (root mean squares), though their gaps are 17% wider. In a larger sample r²SCAN's offset from the RPA was about 60% greater in Ga₂O₃ than in In-rich films, and HSE06's 35% (from seven and eight levels), so both probably understate a fall in levels with Ga. Shallow forms may ionise in a larger cell, and are commonest in films with little Ga. We found no measured thermodynamic level or formation energy of this defect in an amorphous film, so those and their trends with composition are unchecked. In crystalline ZnO, r²SCAN makes H on an O site a shallow donor, as is observed. Five of hydrogen's harmonic wavenumbers in crystalline ZnO and In₂O₃ were 5.3% from measured ones in r²SCAN (root mean square, with the stretches' anharmonicity taken out), which just misses our bar of 5%. This defect's two were 8% low and 5% high. HSE06's gap of amorphous InGaZnO₄ is 21% under measured ones, and DD-PBE0's and HISS's are 8 to 9% over."], "members": [{"member": "cell 1, site 100 (Ga3)", "r²SCAN": -0.97, "HSE06": -0.81, "HISS": -0.44, "HSE06, relaxed": -0.79}, {"member": "cell 1, site 120 (InGaZn2)", "r²SCAN": -0.59, "HSE06": -0.54, "DD-PBE0": -0.21, "HISS": -0.54, "HSE06, relaxed": -0.51}, {"member": "cell 1, site 140 (GaZn2)", "DD-PBE0": -0.09}, {"member": "cell 2, site 154 (InGa2)", "r²SCAN": -0.66, "HSE06": -0.37, "DD-PBE0": 0.01, "HISS": -0.16, "HSE06, relaxed": -0.34}, {"member": "cell 2, site 90 (Ga2Zn)", "note": "Its defect led to a lower form of the cell.", "r²SCAN": -0.5, "HSE06": -0.3, "DD-PBE0": 0.07, "HISS": -0.12, "HSE06, relaxed": -0.27}, {"member": "cell 2, site 92 (In2Zn)", "r²SCAN": -0.14, "HSE06": 0.13, "DD-PBE0": 0.49, "HISS": 0.33, "HSE06, relaxed": 0.16}, {"member": "cell 3, site 111 (InGaZn2)", "r²SCAN": -0.47, "HSE06": -0.26, "DD-PBE0": 0.09, "HISS": -0.07, "HSE06, relaxed": -0.2}, {"member": "cell 3, site 72 (InGaZn2)", "r²SCAN": -1.02, "HSE06": -0.8, "DD-PBE0": -0.43, "HISS": -0.61, "HSE06, relaxed": -0.77}, {"member": "cell 3, site 85 (Ga2Zn2)", "r²SCAN": -1.01, "HSE06": -0.8, "DD-PBE0": -0.44, "HISS": -0.67, "HSE06, relaxed": -0.77}, {"member": "cell 4, site 108 (GaZn3)", "r²SCAN": -1.01, "HSE06": -0.85, "DD-PBE0": -0.5, "HISS": -0.69, "HSE06, relaxed": -0.82}, {"member": "cell 4, site 151 (Ga2Zn)", "r²SCAN": -0.9, "HSE06": -0.68, "DD-PBE0": -0.32, "HISS": -0.48}, {"member": "cell 4, site 88 (In2Ga)", "r²SCAN": -0.41, "HSE06": -0.18, "DD-PBE0": 0.19, "HISS": 0.03, "HSE06, relaxed": -0.15}, {"member": "cell 5, site 112 (In2GaZn)", "r²SCAN": -0.91, "HSE06": -0.71, "DD-PBE0": -0.35, "HISS": -0.56, "HSE06, relaxed": -0.63}, {"member": "cell 5, site 127 (In2Zn)", "r²SCAN": -0.34, "HSE06": -0.08, "HISS": 0.04, "HSE06, relaxed": -0.03}, {"member": "cell 5, site 91 (InGaZn)", "note": "The bare vacancy is shallow in r²SCAN.", "r²SCAN": -0.75, "HSE06": -0.51, "DD-PBE0": -0.15, "HISS": -0.27, "HSE06, relaxed": -0.47}, {"member": "cell 6, site 148 (InGaZn)", "r²SCAN": -0.15, "HSE06": 0.09, "DD-PBE0": 0.46, "HISS": 0.25, "HSE06, relaxed": 0.12}, {"member": "cell 6, site 88 (In2Zn2)", "r²SCAN": -0.09, "HSE06": 0.17, "DD-PBE0": 0.55, "HISS": 0.44, "HSE06, relaxed": 0.18}, {"member": "cell 6, site 91 (InGaZn)", "r²SCAN": -0.75, "HSE06": -0.49, "DD-PBE0": -0.13, "HISS": -0.35}, {"member": "cell 7, site 105 (In2Ga)", "r²SCAN": -0.09, "HSE06": 0.2, "DD-PBE0": 0.57, "HISS": 0.43, "HSE06, relaxed": 0.23}, {"member": "cell 7, site 114 (In3Zn)", "note": "The bare vacancy is shallow in r²SCAN.", "r²SCAN": -1.13, "HSE06": -0.86, "DD-PBE0": -0.5, "HSE06, relaxed": -0.8}, {"member": "cell 7, site 75 (In3)", "r²SCAN": -0.31, "HSE06": -0.04, "DD-PBE0": 0.33, "HISS": 0.13, "HSE06, relaxed": 0.01}, {"member": "cell 8, site 156 (In3Zn)", "r²SCAN": -0.9, "HSE06": -0.64, "DD-PBE0": -0.3, "HISS": -0.54, "HSE06, relaxed": -0.61}, {"member": "cell 8, site 166 (In3)", "r²SCAN": -0.16, "HSE06": 0.17, "DD-PBE0": 0.57, "HISS": 0.5, "HSE06, relaxed": 0.21}, {"member": "cell 8, site 93 (In2GaZn)", "r²SCAN": 0.01, "HSE06": 0.24, "DD-PBE0": 0.61, "HISS": 0.46}]}, {"quantity": "the energy of filling the same site's vacancy from H₂, from charge +2 to +1, for each H and with electrons at the conduction edge, in eV", "methods_and_checks": ["Plane-wave PAW DFT, in periodic amorphous cells of about 72 metal atoms that a learned potential quenched and r²SCAN relaxed. r²SCAN found the structures, and the hybrids are single points there. DD-PBE0 has 1/ε∞ of exact exchange, and HISS is a double range-separated hybrid. \"HSE06, relaxed\" is no single point, but has each structure converged again in HSE06. At each charge DFT relaxed starting structures about the site, and for a full shell that stayed there a learned potential proposed more. The lowest form at the site was taken, which needn't be the lowest in the cell. Where hops were searched, it then settled, step by step, into any lower minimum that it reaches with its electrons kept, either over less than 0.2 eV or, if that minimum is no hop away, by a way no higher than its lowest hop. Values are for the settled form unless they say otherwise. Only forms with the H on metal were searched, and a hydroxyl beside trapped electrons may lie lower. Further electrons count as the defect's if a metal within 4.2 Å of the H has a good share of them, so their trap may be a new bond beside it. Some starts at −1 moved metals or an O by 1 to 3 Å to make room for one, and how fast such a form arises is unknown. The learned potential followed up only the first round of those starts, and only where that gave a new or lower form. A formation energy has the Fermi level at the conduction edge, counts O from ½O₂ and H from ½H₂ at rest, and has Kumagai and Oba's correction for a charge's images. A level (q/q′) is the Fermi level at which those charges tie. Levels are counted from the same method's conduction edge in the perfect cell, with its atoms at rest, so a negative one is in the gap and a positive one in the band. A site that has no such form, as one that traps nothing, has no value. From each method's conduction edge, 29 levels lay on average 0.57 eV higher in r²SCAN than in the RPA with G₀W₀'s edge, and 0.40 higher in HSE06 (19 and 14% of G₀W₀'s gap). DD-PBE0's and HISS's differed from the RPA's by 2 and 5% of it (root mean squares), though their gaps are 17% wider. In a larger sample r²SCAN's offset from the RPA was about 60% greater in Ga₂O₃ than in In-rich films, and HSE06's 35% (from seven and eight levels), so both probably understate a fall in levels with Ga. Shallow forms may ionise in a larger cell, and are commonest in films with little Ga. We found no measured thermodynamic level or formation energy of this defect in an amorphous film, so those and their trends with composition are unchecked. In crystalline ZnO, r²SCAN makes H on an O site a shallow donor, as is observed. Five of hydrogen's harmonic wavenumbers in crystalline ZnO and In₂O₃ were 5.3% from measured ones in r²SCAN (root mean square, with the stretches' anharmonicity taken out), which just misses our bar of 5%. This defect's two were 8% low and 5% high. HSE06's gap of amorphous InGaZnO₄ is 21% under measured ones, and DD-PBE0's and HISS's are 8 to 9% over."], "members": [{"member": "cell 1, site 100 (Ga3)", "r²SCAN": 0.94, "HSE06": 0.78, "DD-PBE0": 0.37, "HISS": 0.46, "HSE06, relaxed": 0.71}, {"member": "cell 1, site 120 (InGaZn2)", "r²SCAN": -0.52, "HSE06": -0.7, "DD-PBE0": -1.12, "HSE06, relaxed": -0.73}, {"member": "cell 1, site 140 (GaZn2)", "r²SCAN": -0.54, "HSE06": -0.73, "HISS": -1.2, "HSE06, relaxed": -0.73}, {"member": "cell 2, site 154 (InGa2)", "r²SCAN": -1.89, "HSE06": -2.2, "DD-PBE0": -2.66, "HISS": -2.91, "HSE06, relaxed": -2.22}, {"member": "cell 2, site 90 (Ga2Zn)", "note": "Its defect led to a lower form of the cell."}, {"member": "cell 2, site 92 (In2Zn)", "r²SCAN": -0.57, "HSE06": -0.76, "DD-PBE0": -1.16, "HISS": -1.13, "HSE06, relaxed": -0.78}, {"member": "cell 3, site 111 (InGaZn2)", "r²SCAN": 0.04, "HSE06": -0.09, "DD-PBE0": -0.49, "HISS": -0.39, "HSE06, relaxed": -0.06}, {"member": "cell 3, site 72 (InGaZn2)", "r²SCAN": -0.32, "DD-PBE0": -0.82, "HISS": -0.82}, {"member": "cell 3, site 85 (Ga2Zn2)", "r²SCAN": 0.26, "HSE06": 0.04, "DD-PBE0": -0.39, "HSE06, relaxed": 0.01}, {"member": "cell 4, site 108 (GaZn3)", "r²SCAN": -0.33, "HSE06": -0.47, "DD-PBE0": -0.89, "HISS": -0.97, "HSE06, relaxed": -0.5}, {"member": "cell 4, site 151 (Ga2Zn)", "r²SCAN": -0.34, "HSE06": -0.48, "DD-PBE0": -0.9, "HISS": -0.94, "HSE06, relaxed": -0.5}, {"member": "cell 4, site 88 (In2Ga)", "r²SCAN": -0.11, "HSE06": -0.31, "DD-PBE0": -0.75, "HISS": -0.94, "HSE06, relaxed": -0.32}, {"member": "cell 5, site 112 (In2GaZn)", "r²SCAN": 0.03, "HSE06": -0.07, "DD-PBE0": -0.49, "HISS": -0.5}, {"member": "cell 5, site 127 (In2Zn)", "r²SCAN": -0.86, "HSE06": -1.01, "DD-PBE0": -1.43, "HISS": -1.44, "HSE06, relaxed": -1.02}, {"member": "cell 5, site 91 (InGaZn)", "r²SCAN": -0.48, "HSE06": -0.69, "DD-PBE0": -1.11, "HISS": -1.1, "HSE06, relaxed": -0.72}, {"member": "cell 6, site 148 (InGaZn)", "r²SCAN": -1.3, "HSE06": -1.56, "DD-PBE0": -1.98, "HISS": -2.1, "HSE06, relaxed": -1.58}, {"member": "cell 6, site 88 (In2Zn2)", "r²SCAN": -0.08, "HSE06": -0.26, "DD-PBE0": -0.67, "HISS": -0.66}, {"member": "cell 6, site 91 (InGaZn)", "r²SCAN": -0.73, "HSE06": -1.04, "DD-PBE0": -1.5, "HISS": -1.71, "HSE06, relaxed": -1.03}, {"member": "cell 7, site 105 (In2Ga)", "r²SCAN": -1.01, "HSE06": -1.22, "DD-PBE0": -1.65, "HISS": -1.72, "HSE06, relaxed": -1.25}, {"member": "cell 7, site 114 (In3Zn)", "r²SCAN": -0.06, "HSE06": -0.26, "DD-PBE0": -0.69, "HISS": -0.72, "HSE06, relaxed": -0.29}, {"member": "cell 7, site 75 (In3)", "r²SCAN": -0.63, "HSE06": -0.85, "DD-PBE0": -1.29, "HISS": -1.39, "HSE06, relaxed": -0.87}, {"member": "cell 8, site 156 (In3Zn)", "r²SCAN": -0.46, "HSE06": -0.59, "DD-PBE0": -1.01, "HISS": -1.03, "HSE06, relaxed": -0.62}, {"member": "cell 8, site 166 (In3)", "r²SCAN": -0.06, "DD-PBE0": -0.71, "HISS": -0.77, "HSE06, relaxed": -0.3}, {"member": "cell 8, site 93 (In2GaZn)", "r²SCAN": -1.24, "HSE06": -1.39, "DD-PBE0": -1.8, "HISS": -1.79, "HSE06, relaxed": -1.43}]}, {"quantity": "the barrier of the lowest hop found at charge +1 (H moves among the metals), in eV", "methods_and_checks": ["Plane-wave PAW DFT, in periodic amorphous cells of about 72 metal atoms that a learned potential quenched and r²SCAN relaxed. r²SCAN found the structures, and the hybrids are single points there. DD-PBE0 has 1/ε∞ of exact exchange, and HISS is a double range-separated hybrid. \"HSE06, relaxed\" is no single point, but has each structure converged again in HSE06. At each charge DFT relaxed starting structures about the site, and for a full shell that stayed there a learned potential proposed more. The lowest form at the site was taken, which needn't be the lowest in the cell. Where hops were searched, it then settled, step by step, into any lower minimum that it reaches with its electrons kept, either over less than 0.2 eV or, if that minimum is no hop away, by a way no higher than its lowest hop. Values are for the settled form unless they say otherwise. Only forms with the H on metal were searched, and a hydroxyl beside trapped electrons may lie lower. Further electrons count as the defect's if a metal within 4.2 Å of the H has a good share of them, so their trap may be a new bond beside it. Some starts at −1 moved metals or an O by 1 to 3 Å to make room for one, and how fast such a form arises is unknown. The learned potential followed up only the first round of those starts, and only where that gave a new or lower form. A hop moves an O or H by over 1.5 Å to another site, or changes what an H is bonded to. It keeps any trapped electrons at every minimum and saddle on its way, and in r²SCAN has a barrier back of at least 0.15 eV. Its barrier is r²SCAN's highest saddle over the start, with no zero-point energy or correction for images. Where it has several, those within 0.1 eV of that one were tested too, and some lower ones, as where its prefactor is large. Its rate adds the waiting time over any of them that lengthens the wait by a quarter or more in some method. An untested one may still be the slowest. A rate is along that one way, and counts no time in any minimum but the start. A hop's end may fall further. A single hop may be undone, so these aren't the activation energies of diffusion. A hop is a site's lowest of its sort in r²SCAN, even where the defect would sooner ionise. A site has no value where none of that sort was converged, and may have none where its search suggests a lower one, so those that have one needn't be typical. Nor has it one in a method in which the hop is shallow, with a filled level at its start or a counted saddle over the conduction edge or within 0.3 eV of it. Against the RPA at the same structures, 36 barriers of defects with H were on average 12% lower in r²SCAN, and 7 to 8% in HSE06 and DD-PBE0, while HISS's scattered by 12%. For 24 of bare vacancies, the root mean square difference was 5% in HSE06 and DD-PBE0, 10% in r²SCAN and 14% in HISS. Converged again in cells eight times as large, in r²SCAN at the lower cutoff, 61 barriers moved by 0.10 eV (root mean square; 12% of their mean), and most where the defect rearranges the film widely. Nine more had saddles whose filled level lay over r²SCAN's conduction edge or within 0.3 eV of it, and at least four of those ionised. Even with their electrons kept at the defect, the nine fell by 25% on average (17% in HSE06 at those structures), and two by over 75%. We found no measured barrier or rate that is known to be this defect's, so these values are unchecked. Models of films' anneals and transistors' drift that were built on like calculations have missed their tests against measurements."], "members": [{"member": "cell 1, site 100 (Ga3)", "note": "Its H ends on the same metals.", "r²SCAN": 0.77, "HSE06": 0.81, "DD-PBE0": 0.82, "HISS": 0.86, "HSE06, relaxed": 0.82}, {"member": "cell 1, site 120 (InGaZn2)", "r²SCAN": 1.78, "HSE06": 1.84, "DD-PBE0": 1.85, "HISS": 1.93, "HSE06, relaxed": 1.84}, {"member": "cell 1, site 140 (GaZn2)", "r²SCAN": 2.21, "HSE06": 2.2, "DD-PBE0": 2.21, "HISS": 2.3, "HSE06, relaxed": 2.2}, {"member": "cell 2, site 154 (InGa2)", "r²SCAN": 1.67, "HSE06": 1.7, "DD-PBE0": 1.72, "HISS": 1.82, "HSE06, relaxed": 1.7}, {"member": "cell 3, site 111 (InGaZn2)", "r²SCAN": 1.49, "HSE06": 1.5, "DD-PBE0": 1.51, "HISS": 1.56, "HSE06, relaxed": 1.5}, {"member": "cell 4, site 108 (GaZn3)", "r²SCAN": 2.37, "HSE06": 2.42, "DD-PBE0": 2.44, "HISS": 2.52, "HSE06, relaxed": 2.41}, {"member": "cell 4, site 151 (Ga2Zn)", "note": "In r²SCAN it would probably ionise first.", "r²SCAN": 1.35, "HSE06": 1.44, "DD-PBE0": 1.46, "HISS": 1.6, "HSE06, relaxed": 1.44}, {"member": "cell 5, site 112 (In2GaZn)", "r²SCAN": 0.3, "HSE06": 0.29, "DD-PBE0": 0.3, "HISS": 0.3, "HSE06, relaxed": 0.3}, {"member": "cell 5, site 127 (In2Zn)", "r²SCAN": 2.52, "HSE06": 2.56, "DD-PBE0": 2.59, "HISS": 2.75, "HSE06, relaxed": 2.53}, {"member": "cell 5, site 91 (InGaZn)", "r²SCAN": 0.98, "HSE06": 1.03, "DD-PBE0": 1.04, "HISS": 1.08, "HSE06, relaxed": 1.03}, {"member": "cell 6, site 88 (In2Zn2)", "r²SCAN": 1.89, "HSE06": 2.05, "DD-PBE0": 2.08, "HISS": 2.19, "HSE06, relaxed": 2.08}, {"member": "cell 6, site 91 (InGaZn)", "r²SCAN": 1.75, "HSE06": 1.8, "DD-PBE0": 1.81, "HISS": 1.88, "HSE06, relaxed": 1.81}, {"member": "cell 7, site 105 (In2Ga)", "r²SCAN": 3.05, "HSE06": 3.05, "DD-PBE0": 3.07, "HISS": 3.21, "HSE06, relaxed": 3.07}, {"member": "cell 7, site 114 (In3Zn)", "note": "In r²SCAN it would probably ionise first.", "r²SCAN": 1.76, "HSE06": 1.8, "DD-PBE0": 1.82, "HISS": 1.91, "HSE06, relaxed": 1.78}, {"member": "cell 7, site 75 (In3)", "r²SCAN": 2.17, "HSE06": 2.3, "DD-PBE0": 2.34, "HISS": 2.54, "HSE06, relaxed": 2.3}, {"member": "cell 8, site 93 (In2GaZn)", "r²SCAN": 0.69, "HSE06": 0.77, "DD-PBE0": 0.8, "HISS": 0.93, "HSE06, relaxed": 0.78}], "agreement": {"margin": 0.05, "all methods": {"on_each_member's_sign": {"agree": 16, "disagree": 0}, "on_each_pair's_order": {"agree": 113, "disagree": 1, "too_close_to_tell": 6}}, "HSE06 against r²SCAN": {"on_each_member's_sign": {"agree": 16, "disagree": 0}, "on_each_pair's_order": {"agree": 115, "disagree": 0, "too_close_to_tell": 5}, "mean_difference": 0.0506, "mean_absolute_difference_as_percent_of_the_mean_size": 3.2, "mean_absolute_difference_in_changes_between_members_as_percent_of_their_mean_size": 6.2}, "DD-PBE0 against r²SCAN": {"on_each_member's_sign": {"agree": 16, "disagree": 0}, "on_each_pair's_order": {"agree": 114, "disagree": 0, "too_close_to_tell": 6}, "mean_difference": 0.0694, "mean_absolute_difference_as_percent_of_the_mean_size": 4.1, "mean_absolute_difference_in_changes_between_members_as_percent_of_their_mean_size": 7.0}, "HISS against r²SCAN": {"on_each_member's_sign": {"agree": 16, "disagree": 0}, "on_each_pair's_order": {"agree": 113, "disagree": 1, "too_close_to_tell": 6}, "mean_difference": 0.164, "mean_absolute_difference_as_percent_of_the_mean_size": 9.8, "mean_absolute_difference_in_changes_between_members_as_percent_of_their_mean_size": 12.5}, "HSE06, relaxed against r²SCAN": {"on_each_member's_sign": {"agree": 16, "disagree": 0}, "on_each_pair's_order": {"agree": 115, "disagree": 0, "too_close_to_tell": 5}, "mean_difference": 0.0525, "mean_absolute_difference_as_percent_of_the_mean_size": 3.2, "mean_absolute_difference_in_changes_between_members_as_percent_of_their_mean_size": 6.7}}}, {"quantity": "the barrier of the lowest hop found at charge +1 (from H on metal to a hydroxyl), in eV", "methods_and_checks": ["Plane-wave PAW DFT, in periodic amorphous cells of about 72 metal atoms that a learned potential quenched and r²SCAN relaxed. r²SCAN found the structures, and the hybrids are single points there. DD-PBE0 has 1/ε∞ of exact exchange, and HISS is a double range-separated hybrid. \"HSE06, relaxed\" is no single point, but has each structure converged again in HSE06. At each charge DFT relaxed starting structures about the site, and for a full shell that stayed there a learned potential proposed more. The lowest form at the site was taken, which needn't be the lowest in the cell. Where hops were searched, it then settled, step by step, into any lower minimum that it reaches with its electrons kept, either over less than 0.2 eV or, if that minimum is no hop away, by a way no higher than its lowest hop. Values are for the settled form unless they say otherwise. Only forms with the H on metal were searched, and a hydroxyl beside trapped electrons may lie lower. Further electrons count as the defect's if a metal within 4.2 Å of the H has a good share of them, so their trap may be a new bond beside it. Some starts at −1 moved metals or an O by 1 to 3 Å to make room for one, and how fast such a form arises is unknown. The learned potential followed up only the first round of those starts, and only where that gave a new or lower form. A hop moves an O or H by over 1.5 Å to another site, or changes what an H is bonded to. It keeps any trapped electrons at every minimum and saddle on its way, and in r²SCAN has a barrier back of at least 0.15 eV. Its barrier is r²SCAN's highest saddle over the start, with no zero-point energy or correction for images. Where it has several, those within 0.1 eV of that one were tested too, and some lower ones, as where its prefactor is large. Its rate adds the waiting time over any of them that lengthens the wait by a quarter or more in some method. An untested one may still be the slowest. A rate is along that one way, and counts no time in any minimum but the start. A hop's end may fall further. A single hop may be undone, so these aren't the activation energies of diffusion. A hop is a site's lowest of its sort in r²SCAN, even where the defect would sooner ionise. A site has no value where none of that sort was converged, and may have none where its search suggests a lower one, so those that have one needn't be typical. Nor has it one in a method in which the hop is shallow, with a filled level at its start or a counted saddle over the conduction edge or within 0.3 eV of it. Against the RPA at the same structures, 36 barriers of defects with H were on average 12% lower in r²SCAN, and 7 to 8% in HSE06 and DD-PBE0, while HISS's scattered by 12%. For 24 of bare vacancies, the root mean square difference was 5% in HSE06 and DD-PBE0, 10% in r²SCAN and 14% in HISS. Converged again in cells eight times as large, in r²SCAN at the lower cutoff, 61 barriers moved by 0.10 eV (root mean square; 12% of their mean), and most where the defect rearranges the film widely. Nine more had saddles whose filled level lay over r²SCAN's conduction edge or within 0.3 eV of it, and at least four of those ionised. Even with their electrons kept at the defect, the nine fell by 25% on average (17% in HSE06 at those structures), and two by over 75%. We found no measured barrier or rate that is known to be this defect's, so these values are unchecked. Models of films' anneals and transistors' drift that were built on like calculations have missed their tests against measurements."], "members": [{"member": "cell 1, site 100 (Ga3)", "r²SCAN": 1.43, "HSE06": 1.53, "DD-PBE0": 1.55, "HISS": 1.56, "HSE06, relaxed": 1.56}, {"member": "cell 1, site 120 (InGaZn2)", "r²SCAN": 1.33, "HSE06": 1.58, "DD-PBE0": 1.65, "HISS": 1.98, "HSE06, relaxed": 1.57}, {"member": "cell 1, site 140 (GaZn2)", "r²SCAN": 1.29, "HSE06": 1.37, "DD-PBE0": 1.42, "HISS": 1.62, "HSE06, relaxed": 1.37}, {"member": "cell 2, site 154 (InGa2)", "r²SCAN": 1.27, "HSE06": 1.35, "DD-PBE0": 1.4, "HISS": 1.65, "HSE06, relaxed": 1.35}, {"member": "cell 2, site 90 (Ga2Zn)", "note": "Its defect led to a lower form of the cell.", "r²SCAN": 1.16, "HSE06": 1.18, "DD-PBE0": 1.21, "HISS": 1.3, "HSE06, relaxed": 1.17}, {"member": "cell 2, site 92 (In2Zn)", "r²SCAN": 1.01, "HSE06": 1.04, "DD-PBE0": 1.08, "HISS": 1.23, "HSE06, relaxed": 1.05}, {"member": "cell 3, site 111 (InGaZn2)", "r²SCAN": 1.47, "HSE06": 1.55, "DD-PBE0": 1.6, "HISS": 1.83, "HSE06, relaxed": 1.54}, {"member": "cell 3, site 72 (InGaZn2)", "r²SCAN": 1.3, "HSE06": 1.35, "DD-PBE0": 1.39, "HISS": 1.59, "HSE06, relaxed": 1.35}, {"member": "cell 3, site 85 (Ga2Zn2)", "r²SCAN": 1.3, "HSE06": 1.41, "DD-PBE0": 1.47, "HISS": 1.75, "HSE06, relaxed": 1.41}, {"member": "cell 4, site 108 (GaZn3)", "r²SCAN": 1.35, "HSE06": 1.46, "DD-PBE0": 1.51, "HISS": 1.75, "HSE06, relaxed": 1.46}, {"member": "cell 4, site 151 (Ga2Zn)", "note": "In r²SCAN it would probably ionise first.", "r²SCAN": 1.32, "HSE06": 1.31, "HISS": 1.46, "HSE06, relaxed": 1.3}, {"member": "cell 4, site 88 (In2Ga)", "r²SCAN": 0.91, "HSE06": 0.95, "DD-PBE0": 1.01, "HISS": 1.3, "HSE06, relaxed": 0.95}, {"member": "cell 5, site 112 (In2GaZn)", "r²SCAN": 1.57, "HSE06": 1.78, "DD-PBE0": 1.82, "HISS": 2.05, "HSE06, relaxed": 1.78}, {"member": "cell 5, site 127 (In2Zn)", "HSE06": 1.37, "DD-PBE0": 1.42, "HISS": 1.65, "HSE06, relaxed": 1.36}, {"member": "cell 5, site 91 (InGaZn)", "r²SCAN": 1.28, "HSE06": 1.2, "DD-PBE0": 1.21, "HISS": 1.22, "HSE06, relaxed": 1.21}, {"member": "cell 6, site 148 (InGaZn)", "r²SCAN": 1.14, "HSE06": 1.2, "DD-PBE0": 1.24, "HISS": 1.45, "HSE06, relaxed": 1.16}, {"member": "cell 6, site 88 (In2Zn2)", "r²SCAN": 1.03, "HSE06": 1.1, "HSE06, relaxed": 1.12}, {"member": "cell 6, site 91 (InGaZn)", "r²SCAN": 1.08, "HSE06": 1.17, "DD-PBE0": 1.21, "HISS": 1.44, "HSE06, relaxed": 1.16}, {"member": "cell 7, site 105 (In2Ga)", "r²SCAN": 1.2, "HSE06": 1.22, "DD-PBE0": 1.26, "HISS": 1.44, "HSE06, relaxed": 1.24}, {"member": "cell 7, site 114 (In3Zn)", "note": "In r²SCAN it would probably ionise first.", "r²SCAN": 2.11, "HSE06": 2.15, "DD-PBE0": 2.17, "HISS": 2.21, "HSE06, relaxed": 2.15}, {"member": "cell 7, site 75 (In3)", "r²SCAN": 1.57, "HSE06": 1.55, "DD-PBE0": 1.58, "HISS": 1.71, "HSE06, relaxed": 1.55}, {"member": "cell 8, site 156 (In3Zn)", "r²SCAN": 1.45, "HSE06": 1.55, "DD-PBE0": 1.6, "HISS": 1.83, "HSE06, relaxed": 1.54}, {"member": "cell 8, site 166 (In3)", "r²SCAN": 0.8, "HSE06": 0.78, "DD-PBE0": 0.79, "HISS": 0.84, "HSE06, relaxed": 0.78}, {"member": "cell 8, site 93 (In2GaZn)", "r²SCAN": 1.2, "HSE06": 1.3, "DD-PBE0": 1.35, "HISS": 1.56, "HSE06, relaxed": 1.29}]}]}